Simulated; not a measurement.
{"formula": "Na2YF6", "space_group": "P-62m", "property": "relaxed structure and formation energy", "method": {"name": "r²SCAN", "program": "dft", "known_error": "On oxides and halides in our tests, it missed measured formation enthalpies by 0.07 eV per atom and volumes by 1% on average. Its competing phases and elements may have used any of our builds. Put on one zero, their energies agreed within 0.13 meV per atom in nine of ten, but about one magnetic run in fifty ended in another state."}, "notes": ["A learned potential took the relaxation's first steps, and DFT finished it. No distortion of lower symmetry was looked for, except any that an order of spins or orbitals brings, so the crystal may be unstable against one.", "The hull is built from a list of measured and predicted phases of these elements, in the same method. Most of those were relaxed by a learned potential and then loosely by DFT, which in a few left the potential's cell as it was.", "In our tests the cohesive energies of 22 transition metals missed by 0.4 eV per atom on average, and a compound carries its elements' errors in proportion.", "The states at the Fermi level are averaged over about 0.1 eV.", "A label such as F1 counts that element's sites, in the structure's order.", "The formation energy is relative to bcc Na, hcp Y (ferromagnetic in r²SCAN, unlike the real metal; the moments lower that metal by about 40 meV per Y atom) and F₂ molecules.", "The relaxed crystal is itself among the listed phases, one from the Materials Project.", "r²SCAN can give a metal moments that are too large, or that the real one lacks, and can choose the wrong order."], "caution": "Some of these results are doubtful; see the notes after them.", "values": {"formation_energy_eV_per_atom": -3.265, "energy_above_hull_meV_per_atom": 70, "cohesive_energy_eV_per_atom": 4.55, "band_gap_eV": 0.0, "states_at_fermi_level_per_eV_per_atom": 0.83, "unenhanced_sommerfeld_coefficient_mJ_per_K2_per_mol_of_atoms": 1.97, "density_g_per_cm3": 3.79, "volume_Å3_per_atom": 12.12, "magnetic_order": "ferromagnetic", "kind_of_order_is_decided_in_this_method": false, "net_moment_μB_per_formula_unit": 1.0, "dimensions_of_bonding": 3, "is_polar": false, "nearest_neighbours_Å": {"Y–F": 2.26, "Na–F": 2.28}, "neighbours": {"Na": "9 F (3 at 2.28 and 6 at 2.57 Å)", "Y": "9 F (3 at 2.26 and 6 at 2.32 Å) [YF₉ tricapped trigonal prism]", "F1": "2 Na at 2.28 Å and 2 Y at 2.32 Å", "F2": "1 Y at 2.26 Å and 4 Na at 2.57 Å"}, "shortest_distances_of_other_pairs_Å": {"Na–Na": 3.45, "Y–Y": 3.53, "Na–Y": 3.87}, "lowest_mixture_of_other_formulas": [{"formula": "NaYF4", "space_group": "P3", "share_of_atoms": 0.667, "formation_energy_eV_per_atom": -4.011, "structure_is_from": "the Materials Project"}, {"formula": "NaF", "space_group": "Fm-3m", "share_of_atoms": 0.222, "formation_energy_eV_per_atom": -2.951, "structure_is_from": "the Materials Project"}, {"formula": "F2", "space_group": "C2/c", "share_of_atoms": 0.111, "formation_energy_eV_per_atom": -0.048, "structure_is_from": "the Materials Project"}], "energy_above_that_mixture_meV_per_atom": 70}, "structure": {"cell": {"a": 5.972, "c": 3.531}, "sites": [["Na", "2c", "1/3", "2/3", 0], ["Y", "1b", 0, 0, 0.5], ["F", "3f", 0.2508, 0, 0], ["F", "3g", 0.6223, 0, 0.5]], "relaxed_in": "r²SCAN", "before_relaxation": {"source": "a calculated one from the Alexandria database", "space_group": "P-62m", "cell": {"a": 6.095, "c": 3.592}, "sites": [["Na", "2c", "1/3", "2/3", 0], ["Y", "1b", 0, 0, 0.5], ["F", "3f", 0.2489, 0, 0], ["F", "3g", 0.6271, 0, 0.5]]}}, "notes_on_the_results": {"notes": ["Through its 9 F, Na shares faces with 5 Na, edges with 6 Y, and corners with 6 Na. Through its 9 F, Y shares faces with 2 Y, and edges with 12 Na.", "Another structure of this formula, one built by analogy with a form of Na₂CeF₆, in space group P321, is level with the crystal, and has nearly the same volume.", "The magnetic order is undecided, since the lowest states are too close to rank with confidence.", "The crystal's carriers and moments are those of holes in its anions' p bands. A functional without exact exchange spreads such holes too far, and so can a hybrid on the same symmetric structure. A real crystal would probably trap them, on single anions or in bonds between two, and not be a magnetic metal."]}, "run_times": {"relaxation_and_ground_state": ["The learned potential PET-MAD, first guess at the structure, which DFT may not use (9 atoms): 21 s on 4 vCPUs (Intel Xeon).", "r²SCAN single point, 8 runs: from 4 s (9 atoms, 200 k-points, light settings) to 50 s (18 atoms, 100 k-points, spin-polarised, light settings) on 4 vCPUs (Intel Xeon), summing to 2.7 min.", "r²SCAN single point, 5 runs (spin-polarised): from 8 s (36 atoms, 50 k-points, light settings) to 49 s (18 atoms, 800 k-points) on 16 vCPUs, summing to 93 s.", "r²SCAN relaxation, 4 runs (spin-polarised): from 9 s (9 atoms, 539 k-points, 5 steps) to 87 s (36 atoms, 400 k-points, 2 steps) on 16 vCPUs, summing to 2.9 min.", "r²SCAN single point with band energies, 2 runs (9 atoms, 1,600 k-points, spin-polarised): 9 s (bands at 12 k-points) and 16 s (bands at 184 k-points) on 16 vCPUs (Intel Xeon).", "Together these used 90 vCPU-minutes."]}}